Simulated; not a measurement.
{"formula": "Zn2Ge2AsP3", "space_group": "C2", "property": "surface energy and band edges", "of": {"face": "(0 0 1)", "terminations": ["Zn, with P at 0.62 Å beneath it as cut", "As, with Zn at 0.64 Å beneath it as cut"]}, "method": {"name": "r²SCAN on a slab, with HSE06 for the band edges that are marked so", "program": "dft", "known_error": "We haven't tested such a face's values against measurement."}, "notes": ["The surface stress is rough: in our test on one face of a metal, it went from 0.8 to 1.9 N/m with the mesh and the thickness.", "The cut breaks 6.0 Zn–P (2.37 Å), 3.0 Ge–As (2.42 Å) and 3.0 Zn–As (2.44 Å) bonds per nm², for the two new faces together.", "The slab's two sides differ, so its energy and stress are their means, and any pair of numbers is in the order of the terminations.", "The slab is bare and stoichiometric. A learned potential (PET-OMat) chose its cut and starting positions, from which r²SCAN relaxed it, with its middle held. A reconstruction may have been missed.", "The remaining notes are on the crystal's structure and ground state.", "The gap in r²SCAN is typically 20 to 30% too narrow, by our tests."], "caution": "Some of these results are doubtful; see the notes after them.", "structure": {"cell": {"a": 12.142, "b": 5.493, "c": 5.511, "beta": 116.76}, "sites": [["Zn", "4c", 0.1291, 0, 0.8699], ["Ge", "4c", 0.1263, 0.5134, 0.381], ["As", "2a", 0, 0.2564, 0], ["P", "2b", 0, 0.7553, 0.5], ["P", "4c", 0.2501, 0.2594, 0.7441]], "relaxed_in": "r²SCAN", "starting_structure": "a calculated one from the Open Quantum Materials Database", "slab": {"atoms": 40, "thickness_A": 24.6, "surface_cell": {"a": 5.49, "b": 6.66, "gamma": 65.7}}}, "values": {"mean_surface_energy_J_per_m2": 1.02, "ionisation_energy_eV": null, "electron_affinity_eV": null, "mean_tensile_surface_stress_averaged_over_directions_N_per_m": 1.6, "outer_atoms_move_out_from_slab_middle_A": [{"Zn": -0.74}, {"As": -0.11}]}, "ground_state": {"method": "r²SCAN", "program": "dft", "energy_above_hull_meV_per_atom": 4, "magnetic_order": "none"}, "notes_on_the_results": {"notes": ["Once relaxed, the slab seems to have an electric field inside, which tilts its levels from one face to the other. So its levels are unreliable, and aren't given as values.", "The slab has no gap, because its faces have states of their own or charge passes between them. Moments or a larger reconstruction could open a gap and lower the energy.", "Another cut of this face gives 0.91 J/m², as the mean of its two sides.", "Another cut of this face gives 0.92 J/m²."]}, "run_times": {"this_property": ["The learned potential PET-OMat, first guess at the structure, which DFT may not use (8 atoms): 8 s on 4 vCPUs (Intel Xeon).", "The learned potential PET-OMat, screening and relaxations of candidate slabs, 3 runs (at most 128 atoms): from 65 s (1 face) to 4.4 min (15 faces) on 16 vCPUs (AMD EPYC), summing to 6.6 min.", "r²SCAN single point, 33 runs: from 16 s (48 atoms, 6 k-points, cell with vacuum) to 9.6 min (80 atoms, 54 k-points, cell with vacuum) on 16 vCPUs (Intel Xeon), summing to 52 min.", "r²SCAN single point, 14 runs: from 10 s (8 atoms, 80 k-points) to 2.8 min (48 atoms, 18 k-points, cell with vacuum) on 4 vCPUs (Intel Xeon), summing to 11 min.", "r²SCAN relaxation in a fixed cell, 4 runs (cell with vacuum): from 65 s (24 atoms, 9 k-points, 5 steps) to 3.5 min (48 atoms, 6 k-points, 7 steps) on 4 vCPUs, summing to 6.8 min.", "r²SCAN relaxation in a fixed cell, 11 runs (cell with vacuum): from 30 s (24 atoms, 9 k-points, 7 steps) to 3.8 min (80 atoms, 12 k-points, 7 steps) on 16 vCPUs (Intel Xeon), summing to 19 min.", "r²SCAN single point with band energies, 6 runs (cell with vacuum): from 99 s (40 atoms, 25 k-points, bands at 20 k-points) to 6.0 min (64 atoms, 18 k-points, bands at 22 k-points) on 16 vCPUs (Intel Xeon), summing to 20 min.", "r²SCAN single point with band energies, 2 runs (8 atoms, bands at 1 k-point): 9 s (50 k-points) and 14 s (5×5×5 k-mesh) on 4 vCPUs (Intel Xeon).", "HSE06 single point with band energies (8 atoms, 5×5×5 k-mesh, bands at 4 k-points): 49 s on 16 vCPUs (Intel Xeon).", "HSE06 single point, 7 runs (cell with vacuum): from 82 s (24 atoms, 9 k-points) to 7.5 min (48 atoms, 6 k-points) on 16 vCPUs (Intel Xeon), summing to 23 min.", "Together these used 33 vCPU-hours.", "These runs were for 8 cuts of its faces together."]}}